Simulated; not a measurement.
{"formula": "Sc4Ni3Rh", "space_group": "Pmmm", "property": "optical response and colour of a metal", "method": {"name": "r²SCAN", "program": "dft", "known_error": "In our tests on 21 metals, its reflectance near 633 nm missed the measured one by 4 percentage points in the median, but by 19 to 28 in copper, TiN and AuAl₂, and in an earlier test by 38 in VN."}, "notes": ["The spectrum is that of independent particles, without local fields or spin–orbit coupling. The free electrons' damping isn't calculated, but taken as 0.1 eV. The transitions between bands are smeared by 0.1 eV, and their lifetimes, which would smooth peaks and dips, are left out.", "A reflectance is a flat surface's at normal incidence, and the colour is that of its mirror reflection in daylight. They and ε are means over polarisations. The film is free-standing and has that mean ε, and the sunlight is AM1.5G. The sphere is far smaller than the wavelength, and a value for a range is a mean over photon energy. The dip is the lowest clear local minimum from 390 to 750 nm, and its place is only rough.", "The lowest plasmon is taken as the first energy at which ε₁ rises through zero with an ε₂ under 2, or under 5 if that zero is sharp. The strongest peak of energy loss can lie far higher. Over 8 eV ε₁ often grazes zero, so the plasmon can be many eV wide, and another zero could have counted. Its energy hasn't been tested against measurement."], "values": {"unscreened_plasma_energy_of_free_electrons_eV": 5.74, "least_unscreened_plasma_energy_over_polarisations_eV": 5.18, "polarisation_of_plasmon_and_onset": "along b", "lowest_plasmon_eV": 12.98, "interband_onset_eV": null, "reflectance_percent": {"450 nm": 35, "550 nm": 33, "633 nm": 45, "650 nm": 48}, "permittivity_at_633_nm": {"ε1": -2.3, "ε2": 7.4}, "dip_in_reflectance": {"wavelength_nm": 520, "reflectance_percent": 31}, "interband_ε2": {"0.5 eV": 40, "0.75 eV": 33, "1 eV": 18, "1.25 eV": 11, "1.5 eV": 8.9, "2 eV": 6.9, "3 eV": 10, "5 eV": 11}, "plasmonic_quality_−ε1/ε2_at_633_nm": 0.31, "colour_CIELAB": {"L*": 66, "a*": 10, "b*": 1, "C*": 10}, "sunlight_absorbed_by_an_opaque_piece_percent": 41, "daylight_through_a_10_nm_film_percent": 50, "width_of_hyperbolic_range_eV": 0.0, "absorption_of_a_small_sphere_in_water_um2_per_um3": {"400 to 700 nm": 21, "700 to 1350 nm": 7.8}, "mean_interband_ε2_from_800_to_2500_nm": 22}, "structure": {"cell": {"a": 3.138, "b": 4.495, "c": 8.998}, "sites": [["Sc", "1a", 0, 0, 0], ["Sc", "1c", 0, 0, 0.5], ["Sc", "2r", 0, 0.5, 0.2457], ["Ni", "1f", 0.5, 0.5, 0], ["Ni", "2s", 0.5, 0, 0.2511], ["Rh", "1h", 0.5, 0.5, 0.5]], "relaxed_in": "r²SCAN", "starting_structure": "a calculated one from the Alexandria database"}, "ground_state": {"method": "r²SCAN", "program": "dft", "energy_above_hull_meV_per_atom": 8, "magnetic_order": "none"}, "notes_on_the_results": {"notes": ["The free electrons' plasma energy is 5.74 eV (5.2 along a, 6.1 along b and 5.9 along c). The plasmon is given for light polarised along b, where the crystal conducts best. That polarisation's ε₁ first rises through zero at 2.14 eV, but with an ε₂ of 7.2 that is too damped to count as a plasmon. The lowest zero that is sharp, or has little loss, is the plasmon at 12.98 eV.", "Up to 8 eV, the mean ε₂ of the transitions between bands has local peaks of 15 at 3.7 eV and 4.2 at 7.2 eV. For light polarised along b, the ε₂ of the transitions between bands is already over 1 at 0.3 eV, the lowest energy that is looked at, so no onset is given. A clear window, in which it stays under 1 just above the plasmon, is looked for only where the plasmon lies under 5 eV.", "At 633 nm, depending on the polarisation, it reflects 46% along a, 45% along b and 44% along c, a contrast of 2 points.", "Between 0.5 and 5 eV, a small sphere of it in water absorbs with its most prominent peak at 1.98 eV, where its cross-section for each volume is 28 μm² per μm³ and ε is −2.2 + 7.4i for the polarisation that absorbs most. By 5 eV that cross-section has risen further, to 49. The sphere's plasmon needs ε₁ near −3.5 and a small ε₂.", "From 4.01 eV to 4.46 eV, ε₁ is negative for one polarisation and positive for another. But to count as hyperbolic it has to be larger in size than ε₂ in both, and no such range is 0.05 eV wide. Within that stretch it comes nearest at 4.37 eV, where ε is −1.1 + 13i along a, 0.14 + 13i along b and 1.2 + 14i along c."]}, "run_times": {"this_property": ["r²SCAN single point with independent-particle optics (8 atoms, 448 k-points, 224-point k-mesh for the optics, 140 bands, k·p interpolation between the k-points): 1.9 min on 4 vCPUs (Intel Xeon)."]}}